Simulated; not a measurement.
{"formula": "K2MnZr3S8", "space_group": "R3m", "property": "magnetic ordering temperature, exchange couplings and magnons", "method": {"name": "r²SCAN+rVV10 fit to collinear orders' energies, with a classical Monte Carlo", "program": "The DFT code and UppASD 6.0.2", "known_error": "On insulators in our tests, it came within a quarter of the measured ordering temperature for 8 of 17, and was mostly too high."}, "notes": ["These values belong to the calculated collinear order, which may well not be the real one, and another order would have others.", "The couplings are from the energies of collinear orders, with the relaxed crystal held. 6 runs were made, in cells of up to 28 atoms. The k-meshes have 30 to 36 points.", "The model leaves out anisotropy, which can hold a collinear order against a small gain.", "The Curie–Weiss temperature is much rougher than an ordering temperature, and can have the wrong sign where couplings compete.", "A coupling's neighbours are the number of such pairs that an atom of its first site has, on average.", "With the same couplings, quantum spins S would have mean-field and Curie–Weiss temperatures (S + 1)/S times as large as these classical ones.", "For Cr, Mn, Fe and Ni, r²SCAN's couplings are about 1.2 to 2.2 times too strong (judging by Alaei et al., arXiv:2504.15764). Classical spins order too low, which partly hides that in the temperature.", "The remaining notes are on the crystal's structure and ground state.", "Without a U, the gap in r²SCAN+rVV10 of a compound with moments on an open d shell can be several times too narrow.", "r²SCAN+rVV10 can choose the wrong magnetic order, or give one to a crystal that really has none."], "caution": "Some of these results are doubtful; see the notes after them.", "values": {"neel_temperature_K": null, "mean_field_temperature_K": null, "curie_weiss_temperature_K": -43, "model_keeps_the_order": false, "magnon_bandwidth_meV": null, "mean_spins_with_what_they_induce_μB": {"Mn": 5.0}, "chief_couplings": [{"pair": "Mn–Mn", "distance_Å": 7.42, "neighbours": 6, "spins": "67% opposed", "J_meV": -1.85}]}, "structure": {"cell": {"a": 7.421, "c": 23.471}, "sites": [["K", "3a", 0, 0, 0], ["K", "3a", 0, 0, 0.3486], ["Mn", "3a", 0, 0, 0.5045], ["Zr", "9b", 0.1642, 0.8358, 0.8321], ["S", "3a", 0, 0, 0.2243], ["S", "3a", 0, 0, 0.769], ["S", "9b", 0.165, 0.835, 0.1055], ["S", "9b", 0.1698, 0.8302, 0.5608]], "relaxed_in": "r²SCAN+rVV10", "starting_structure": "a calculated one from the Alexandria database"}, "ground_state": {"method": "r²SCAN+rVV10", "program": "dft", "energy_above_hull_meV_per_atom": 21, "magnetic_order": "antiferromagnetic"}, "notes_on_the_results": {"notes": ["They are fitted to E = −Σ J e·e over pairs of unit vectors, so a positive J favours parallel spins. There are 2 couplings, out to 8.9 Å, which take in those of longer bonds. Of the couplings, 1 is too small to tell from none, and taken as none. The fit misses the energies by 0.04 meV per spin, where those energies span 7.4 meV per spin.", "All of one atom's couplings add up to: Mn +3.70 meV. In such a sum each counts as positive where it favours this order. In the model, parallel spins lie 7.4 meV per spin above this order, with the structure held.", "Cooled in UppASD, the model ends in a spiral or canted state, 0.92 meV per spin below this order. That gain is 33.3% of the cooled state's energy. In that state the Mn–Mn pairs at 7.42 Å that are parallel in this order have a mean cosine of −0.50, and the Mn–Mn pairs at 7.42 Å that are opposed in this order have a mean cosine of −0.50.", "In a classical Monte Carlo (UppASD) the cooled state orders at 6.5 K, against 21 K in mean field. Since that state isn't the collinear order that was calculated, neither of its temperatures is given as a value. In one direction its order has next to no stiffness, since its layers or chains are hardly coupled or since couplings cancel, and a lone layer or chain of such spins never quite orders. So the Monte Carlo's figure is only an estimate: the temperature at which the order spreads across the finite sample that was simulated, or across one of its layers. Whether and where the real crystal orders would depend on its anisotropy and on quantum fluctuations, which are left out."]}, "run_times": {"this_property": ["r²SCAN+rVV10 single point, 6 runs (28 atoms, spin-polarised): from 17 s (32 k-points) to 58 s (36 k-points) on 16 vCPUs (Intel Xeon), summing to 3.7 min.", "UppASD, classical Heisenberg Monte Carlo temperature scan with the model's ground state (2 spins and 6 couplings per cell, supercells of some thousands of spins): 73 s on 16 vCPUs (AMD EPYC).", "Together these used 78 vCPU-minutes."]}}